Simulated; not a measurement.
{"material": "amorphous SiO₂/largely crystalline HfO₂ with an oxide layer of 50% Al and 50% Ho, at 10.9×10¹⁴ cations/cm²", "family": "thinner and thicker dipole layers between amorphous silica and largely crystalline hafnia", "design": {"dopant": "Al", "codopant": "Ho", "share": 50, "cations": 12}, "added_cations_1e14_per_cm2": {"Al": 5.44, "Ho": 5.44}, "method": "Learned potentials made this structure. NEP89 quenched the two films, and PET-MAD relaxed them, and then, with every mass set to 25 u, melted the middle of the stack at 5000 K, held it at 3200 K for 4.5 ps, cooled it to 1400 K in 9 ps and then to 100 K, and relaxed it. r²SCAN in our DFT code at 500 eV (PAW, Γ point, dipole correction) then relaxed it for up to 12 steps, towards 0.12 eV/Å. Atoms tagged 0 stayed where the potentials put them, and those tagged 2 moved as one body. The undoped stacks' and crystalline oxides' values were calculated beforehand in our DFT code, with the same PAW files. A threshold shift is the vacuum step of a blank, which is the same stack with a layer of HfO₂, less this stack's. The learned potential is poor for open 4f shells, so it melted Y in place of Ho, and only the DFT relaxation tells the two apart. There Ho is trivalent, with its 4f electrons held in the core, so their levels are left out of the gap. The blank's layer has as many cations as this one. What HSE06 adds to the blank is taken from a blank with eight. No cell was tested for whether bonds still join the silica to the hafnia.", "check_against_measurements": "At this dose the method failed its check. With La, Al and Y, mean shifts from the blank were 0.37 V off, where predicting no shift gives 0.29, though the three came out in the measured order. From the stack with no layer, which wasn't the check's zero, they were 0.20 V off. The measured values were interpolated or scaled from other doses, and the other elements and quantities are unchecked at this one. Measured with Al alone, in other stacks: +40 mV for each 10¹⁴/cm² (Suarez-Segovia et al., IEEE Electron Device Letters), and +0.12 V for 0.56 nm of its oxide (Zheng et al., IEEE Transactions on Electron Devices, 2022). No measured shift was compared for Ho.", "limits": "There is no silicon channel, gate metal or fixed charge, and the layer was put at the interface by hand. The potentials have no explicit long-range electrostatics. PET-MAD's energies favour large dipoles more than r²SCAN's do, so it probably exaggerates differences between layers. The slab's free faces can set its gap. The melt's height is fixed by an assumed volume for each oxide, which the added thickness mostly repeats.", "note": "This is one small glass. Its step scatters from glass to glass by 0.6 to 1.2 V, depending on the layer, so only the mean of many is a prediction. A state's shares are as our DFT code divides it among the atoms, and another division would give other shares.", "caution": "Some of these results are doubtful; see the notes after them.", "zero_of_the_shifts": "The blank only adds HfO₂ to HfO₂, which should shift nothing, yet its vacuum step lies 0.41 ± 0.05 V from that of the stack with no layer, for an unknown cause. So the zero of these shifts is unsure by about that much, and those from the blank were mostly more negative than the measured ones. This layer's mean shift is negative from the blank and positive from the stack with no layer, so the calculation doesn't show which way it moves a threshold.", "threshold_shift_of_all_cells_V": {"mean": -0.282, "standard_error": 0.087, "cells": 128, "mean_from_the_stack_with_no_layer": 0.128}, "r2SCAN": {"vacuum_step_hafnia_less_silica_eV": -1.352, "slab_gap_eV": 4.298, "highest_filled_state_shares": {"O": 0.95, "Si": 0.0, "Hf": 0.05, "Ho": 0.0, "Al": 0.0}, "lowest_empty_state_shares": {"O": 0.35, "Si": 0.0, "Hf": 0.65, "Ho": 0.0, "Al": 0.0}, "threshold_shift_V": -0.719, "largest_force_left_eV_per_angstrom": 0.627, "dopants": {"Al": {"effective_coordination_number": 3.97, "oxygen_bond_angstrom": 1.772, "share_of_its_oxygens_on_Si": 0.25, "share_of_its_oxygens_on_Hf": 0.6}, "Ho": {"effective_coordination_number": 5.3, "oxygen_bond_angstrom": 2.241, "share_of_its_oxygens_on_Si": 0.3, "share_of_its_oxygens_on_Hf": 0.59}}, "Si_O_Si_bridges": 43, "oxygens_on_one_Si": 10, "O_O_bonds": 0}, "structure_from_the_learned_potentials": {"cell_angstrom": [10.5, 10.5, 30.0], "elements": "O O O Si O O Si Si O O O O O O Si O O Si Si O O O Si O O Si Si Si Si O O O Si Si O O O O O O O O O Si O Si O O O O O O Si Si Si O Si O Si O Si O O Si O Si Si O O O O O O O Hf Hf O O O Hf O O O Hf O Hf Hf O O O O Hf O Hf O O Hf O Hf O Hf O O Hf O Hf O O O O O O Hf O O O O Hf Hf Hf O O O O O Hf O Hf O O O Hf Hf Hf O O Hf O Hf O O O O O Ho O Al Al Ho Al O O Ho O O O O O O Al O O Al Al O O O O O O Ho Ho O Ho", "tags": "010101000100110001111001111100000010100001110011001100111000000011110011212111122111122221111111211112222122122221112211222111121211211221221121111111111111111111111111111111", "positions_angstrom": [[1.491, 1.993, 8.842], [1.915, 4.18, 10.22], [9.067, 2.102, 5.336], [4.154, 2.847, 11.935], [9.126, 8.83, 7.494], [8.837, 4.437, 14.048], [10.117, 4.784, 8.218], [3.852, 3.66, 6.505], [1.049, 8.034, 7.561], [0.155, 3.868, 12.248], [8.272, 7.332, 5.494], [5.706, 0.946, 8.063], [7.233, 2.028, 9.894], [0.284, 10.144, 9.025], [5.2, 6.271, 7.12], [8.322, 10.027, 5.299], [3.523, 3.583, 8.066], [0.582, 1.0, 9.871], [9.187, 4.556, 12.494], [2.106, 5.585, 12.455], [0.315, 9.671, 13.75], [2.605, 4.09, 5.593], [10.39, 8.672, 8.497], [1.244, 0.501, 11.277], [2.551, 2.973, 12.512], [8.353, 2.082, 11.084], [6.849, 8.639, 10.461], [1.643, 4.192, 11.807], [1.323, 4.971, 5.968], [8.034, 4.657, 5.69], [4.728, 7.453, 6.114], [4.507, 6.543, 8.567], [7.152, 0.854, 8.814], [3.943, 8.838, 6.41], [2.826, 7.935, 10.35], [4.949, 4.838, 6.416], [9.756, 5.15, 9.758], [9.481, 3.463, 7.514], [6.614, 1.457, 5.618], [8.233, 0.871, 7.596], [0.058, 4.29, 5.228], [7.399, 9.943, 9.655], [4.757, 4.259, 12.482], [3.987, 7.943, 9.259], [1.112, 4.947, 7.596], [1.286, 8.006, 5.948], [9.759, 1.855, 10.256], [3.879, 2.576, 10.358], [4.82, 10.1, 5.983], [6.773, 6.34, 7.381], [8.203, 3.622, 11.618], [7.726, 7.275, 10.144], [9.26, 3.594, 5.897], [5.319, 1.043, 6.473], [2.693, 3.04, 9.318], [1.33, 5.103, 15.07], [5.268, 5.0, 13.826], [9.29, 6.03, 7.579], [9.034, 8.709, 5.87], [0.013, 8.662, 5.22], [8.076, 6.075, 6.497], [2.578, 8.879, 5.56], [1.52, 6.485, 5.471], [8.101, 0.973, 5.973], [5.314, 8.505, 10.026], [2.161, 5.955, 14.049], [9.178, 6.576, 10.384], [10.213, 7.775, 9.9], [3.565, 8.89, 7.989], [4.25, 2.17, 6.077], [3.008, 10.022, 13.09], [8.147, 1.011, 12.252], [6.913, 5.47, 24.074], [9.048, 2.396, 19.255], [4.201, 5.707, 24.173], [0.174, 8.756, 19.75], [9.403, 10.035, 16.257], [10.105, 5.299, 19.152], [6.71, 6.891, 20.279], [4.318, 1.804, 24.213], [8.225, 0.356, 24.215], [9.376, 3.231, 16.584], [7.221, 4.056, 20.838], [6.895, 8.835, 19.562], [4.965, 0.512, 15.511], [6.983, 7.398, 23.387], [1.419, 3.663, 22.604], [5.28, 7.42, 24.606], [10.499, 3.587, 24.193], [5.017, 2.388, 19.868], [6.993, 1.458, 17.939], [8.38, 8.03, 16.562], [5.945, 3.914, 17.674], [1.074, 8.843, 15.435], [8.161, 1.552, 21.812], [1.739, 7.526, 13.968], [9.576, 9.178, 24.008], [8.82, 7.884, 19.209], [7.149, 2.153, 19.985], [7.001, 8.981, 17.646], [0.322, 1.508, 19.774], [8.042, 8.156, 24.78], [8.328, 6.28, 22.242], [9.192, 5.207, 23.767], [5.708, 2.054, 22.78], [5.804, 2.272, 16.467], [2.732, 2.214, 23.131], [4.912, 5.494, 22.358], [1.236, 10.318, 20.618], [2.347, 5.12, 23.61], [2.996, 0.096, 24.372], [8.5, 9.111, 22.298], [6.403, 3.976, 22.625], [10.094, 1.789, 14.281], [3.489, 9.975, 22.032], [2.144, 4.111, 20.753], [10.275, 6.867, 24.253], [4.191, 9.034, 23.843], [4.606, 6.824, 20.593], [3.612, 3.569, 18.917], [4.649, 3.754, 24.688], [5.509, 0.115, 24.333], [8.036, 3.394, 23.672], [7.954, 8.36, 14.625], [2.682, 6.931, 21.246], [8.749, 6.161, 20.326], [1.901, 4.649, 18.078], [9.403, 1.899, 23.55], [3.706, 2.497, 17.114], [0.224, 0.45, 24.16], [2.388, 1.892, 19.344], [9.022, 1.295, 17.34], [6.845, 0.214, 22.707], [1.561, 5.838, 19.683], [5.799, 4.141, 15.123], [2.894, 7.448, 24.069], [1.705, 0.318, 22.64], [7.619, 1.764, 15.381], [1.311, 6.925, 22.861], [5.816, 8.868, 22.44], [0.364, 1.931, 21.929], [0.007, 5.095, 22.193], [0.853, 8.894, 22.976], [3.41, 10.462, 17.948], [1.705, 8.795, 11.923], [3.858, 5.904, 14.384], [6.435, 5.277, 16.68], [3.678, 10.094, 16.279], [8.769, 0.021, 14.074], [4.41, 7.356, 15.436], [6.823, 8.815, 12.111], [0.06, 7.185, 20.986], [10.478, 5.13, 16.873], [6.456, 0.17, 20.468], [8.077, 6.005, 16.777], [5.256, 8.305, 14.25], [2.062, 0.323, 15.785], [6.402, 6.03, 13.393], [4.986, 1.712, 12.596], [8.936, 2.942, 14.92], [9.228, 6.135, 11.967], [1.393, 7.686, 18.722], [6.743, 7.705, 13.534], [2.32, 1.343, 17.498], [5.445, 6.654, 16.556], [0.58, 1.545, 17.71], [4.861, 8.6, 19.682], [3.136, 8.442, 15.973], [3.982, 5.546, 19.333], [9.631, 10.448, 19.082], [4.063, 0.228, 20.02], [5.068, 10.274, 13.332], [10.386, 7.517, 16.314], [1.511, 1.155, 13.566]]}, "structure_after_r2SCAN": {"cell_angstrom": [10.5, 10.5, 30.0], "elements": "O O O Si O O Si Si O O O O O O Si O O Si Si O O O Si O O Si Si Si Si O O O Si Si O O O O O O O O O Si O Si O O O O O O Si Si Si O Si O Si O Si O O Si O Si Si O O O O O O O Hf Hf O O O Hf O O O Hf O Hf Hf O O O O Hf O Hf O O Hf O Hf O Hf O O Hf O Hf O O O O O O Hf O O O O Hf Hf Hf O O O O O Hf O Hf O O O Hf Hf Hf O O Hf O Hf O O O O O Ho O Al Al Ho Al O O Ho O O O O O O Al O O Al Al O O O O O O Ho Ho O Ho", "tags": "010101000100110001111001111100000010100001110011001100111000000011110011212111122111122221111111211112222122122221112211222111121211211221221121111111111111111111111111111111", "positions_angstrom": [[1.491, 1.993, 8.842], [1.991, 4.263, 10.137], [9.067, 2.102, 5.336], [4.119, 2.944, 11.944], [9.126, 8.83, 7.494], [9.055, 4.497, 14.002], [10.117, 4.784, 8.218], [3.852, 3.66, 6.505], [1.049, 8.034, 7.561], [0.229, 4.245, 12.088], [8.272, 7.332, 5.494], [5.706, 0.946, 8.063], [7.276, 1.994, 9.931], [0.282, 10.148, 9.004], [5.2, 6.271, 7.12], [8.322, 10.027, 5.299], [3.523, 3.583, 8.066], [0.661, 0.94, 9.896], [9.216, 4.675, 12.418], [2.353, 5.808, 12.306], [0.801, 9.679, 13.707], [2.605, 4.09, 5.593], [10.39, 8.672, 8.497], [1.467, 0.424, 11.199], [2.56, 3.208, 12.463], [8.378, 2.017, 11.146], [6.867, 8.578, 10.286], [1.736, 4.43, 11.714], [1.323, 4.971, 5.968], [8.034, 4.657, 5.69], [4.728, 7.453, 6.114], [4.507, 6.543, 8.567], [7.152, 0.854, 8.814], [3.943, 8.838, 6.41], [2.781, 7.844, 10.263], [4.949, 4.838, 6.416], [9.734, 5.136, 9.745], [9.481, 3.463, 7.514], [6.614, 1.457, 5.618], [8.233, 0.871, 7.596], [0.058, 4.29, 5.228], [7.394, 9.914, 9.543], [4.967, 4.26, 12.345], [3.968, 7.928, 9.243], [1.112, 4.947, 7.596], [1.286, 8.006, 5.948], [9.814, 1.706, 10.419], [3.881, 2.536, 10.38], [4.82, 10.1, 5.983], [6.773, 6.34, 7.381], [8.299, 3.561, 11.682], [7.67, 7.206, 9.887], [9.26, 3.594, 5.897], [5.319, 1.043, 6.473], [2.705, 3.037, 9.317], [1.683, 4.984, 14.782], [5.548, 5.059, 13.635], [9.29, 6.03, 7.579], [9.034, 8.709, 5.87], [0.013, 8.662, 5.22], [8.076, 6.075, 6.497], [2.578, 8.879, 5.56], [1.52, 6.485, 5.471], [8.101, 0.973, 5.973], [5.291, 8.515, 10.011], [2.512, 5.998, 13.937], [9.117, 6.582, 10.272], [10.164, 7.769, 9.858], [3.565, 8.89, 7.989], [4.25, 2.17, 6.077], [3.504, 9.884, 12.786], [7.962, 0.961, 12.29], [7.47, 6.1, 23.493], [9.398, 2.788, 18.617], [4.758, 6.337, 23.593], [0.548, 9.316, 19.072], [9.927, 9.97, 16.017], [10.695, 5.694, 18.717], [7.269, 7.458, 19.768], [4.875, 2.434, 23.632], [8.782, 0.985, 23.635], [10.097, 3.122, 16.172], [7.783, 4.688, 20.228], [7.549, 9.421, 19.061], [5.433, 0.619, 15.198], [7.54, 8.027, 22.807], [1.976, 4.293, 22.024], [5.837, 8.05, 24.026], [11.056, 4.217, 23.612], [5.342, 2.912, 19.493], [7.293, 1.574, 17.553], [8.726, 8.038, 16.29], [6.591, 3.992, 17.443], [1.436, 8.847, 15.57], [8.752, 2.191, 21.225], [2.174, 7.561, 14.07], [10.133, 9.807, 23.428], [9.323, 8.198, 18.538], [7.474, 2.752, 19.325], [7.428, 9.303, 17.143], [0.581, 1.993, 19.383], [8.599, 8.785, 24.2], [8.885, 6.91, 21.662], [9.748, 5.836, 23.187], [6.265, 2.683, 22.2], [6.136, 2.363, 16.076], [3.289, 2.843, 22.551], [5.468, 6.124, 21.778], [1.457, 10.823, 20.156], [2.904, 5.749, 23.03], [3.553, 0.726, 23.792], [9.057, 9.74, 21.718], [6.96, 4.605, 22.045], [10.488, 1.786, 13.721], [3.967, 10.529, 21.45], [2.691, 4.747, 20.162], [10.832, 7.496, 23.673], [4.748, 9.663, 23.262], [5.18, 7.347, 19.959], [3.948, 4.041, 18.447], [5.206, 4.384, 24.107], [6.066, 0.744, 23.753], [8.593, 4.024, 23.091], [8.351, 8.38, 14.328], [3.24, 7.509, 20.6], [9.226, 6.548, 19.775], [2.406, 5.189, 17.512], [9.96, 2.528, 22.97], [4.143, 2.768, 16.737], [0.78, 1.079, 23.58], [2.594, 2.47, 18.817], [9.352, 1.318, 16.959], [7.402, 0.844, 22.127], [2.104, 6.421, 19.076], [6.156, 4.192, 14.899], [3.451, 8.077, 23.488], [2.262, 0.947, 22.059], [8.165, 1.75, 15.11], [1.868, 7.554, 22.281], [6.373, 9.498, 21.859], [0.936, 2.578, 21.382], [0.535, 5.709, 21.593], [1.41, 9.523, 22.396], [3.845, 10.816, 17.655], [2.006, 8.689, 12.008], [4.213, 5.968, 14.251], [6.938, 5.334, 16.391], [4.117, 10.285, 16.022], [9.26, -0.018, 13.845], [4.846, 7.518, 15.208], [7.076, 8.78, 11.883], [0.699, 7.786, 20.298], [10.817, 5.192, 16.508], [6.937, 0.803, 20.006], [8.548, 5.998, 16.686], [5.633, 8.481, 14.006], [2.548, 0.547, 15.507], [6.656, 6.076, 13.152], [4.57, 1.798, 12.895], [9.476, 2.911, 14.571], [9.069, 6.229, 11.872], [1.731, 8.424, 17.816], [7.076, 7.74, 13.316], [2.684, 1.58, 17.158], [6.082, 6.783, 16.118], [0.928, 1.277, 17.504], [5.479, 9.167, 19.182], [3.648, 8.602, 15.875], [4.526, 6.043, 18.705], [9.546, 10.732, 18.808], [4.715, 0.7, 19.557], [5.551, 10.392, 12.972], [10.662, 7.395, 15.921], [2.075, 1.074, 13.377]]}, "notes_on_the_results": {"known_limit": "Where our DFT code holds a lanthanide's 4f shell in the core, it uses pslibrary's PAW files with an added f projector. That projector was set by agreement with VASP, so a repeat in VASP isn't wholly independent. "}, "run_times": ["melt and quench of 2 cells with the learned potential PET-MAD, 64 runs (174 atoms): 2,247 to 5,195 s each on 4 vCPUs (AMD EPYC, Intel Xeon).", "r²SCAN relaxation in our DFT code, 128 runs (174 atoms): 154 to 872 s each on 16 vCPUs (AMD EPYC, Intel Xeon).", "HSE06 single point in our DFT code, 4 runs (174 atoms): 819 to 1,365 s each on 16 vCPUs (AMD EPYC, Intel Xeon)."]}